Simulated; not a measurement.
{"formula": "Li2TcO4", "space_group": "I-42d", "property": "refractive index and optical absorption", "method": {"name": "r²SCAN by independent particles, moved to HSE06's gap, without excitons, local fields, phonons or spin–orbit coupling", "program": "dft", "known_error": "We have no test on magnets, and in our tests on 54 other crystals with direct gaps over 1.2 eV, it missed the refractive index measured below the gap by 3% on average."}, "notes": ["The onsets share the error of HSE06's gap. In our one test on a magnet of a 4d or 5d metal HSE06's gap was about 2 eV wider than the measured one, and in 44 magnetic insulators of 3d metals it missed by 0.7 eV on average.", "The remaining notes are on the crystal's structure and ground state.", "r²SCAN can choose the wrong magnetic order, or give one to a crystal that really has none."], "caution": "Some of these results are doubtful; see the notes after them.", "values": {"refractive_index_at_long_wavelengths": 2.02, "electronic_permittivity": 4.07, "refractive_index_at_589_nm": 1.75, "refractive_index_at_589_nm_by_polarisation": {"across c": 1.72, "along c": 1.82}, "birefringence_at_long_wavelengths": 0.079, "birefringence_at_589_nm": 0.1, "abbe_number": null, "onset_of_direct_absorption_at_1_per_μm_eV": 1.6, "onset_above_band_gap_eV": 0.0, "onset_of_direct_absorption_at_10_per_μm_eV": 5.06, "direct_absorption_at_589_nm_per_μm": 5.2, "efficiency_of_an_ideal_solar_cell_0.5_μm_thick_by_direct_absorption_percent": 20.7}, "structure": {"cell": {"a": 7.13, "c": 6.662}, "sites": [["Li", "8d", 0.3755, 0.25, 0.125], ["Tc", "4a", 0, 0, 0], ["O", "16e", 0.0271, 0.7127, 0.3834]], "relaxed_in": "r²SCAN", "starting_structure": "a calculated one from the Open Quantum Materials Database"}, "ground_state": {"method": "r²SCAN", "program": "dft", "energy_above_hull_meV_per_atom": 53, "magnetic_order": "ferromagnetic", "kind_of_order_is_decided_in_this_method": false}, "notes_on_the_results": {"notes": ["Every transition is moved up by 1.44 eV, which makes the least direct gap 1.60 eV, as in HSE06. That is also its band gap.", "The transition across r²SCAN's least direct gap, at Γ, is weak: its Kane energy 2|p|²/m is 0.04 eV, as a mean over polarisations (0.00 across c and 0.11 along c). No transition at that point up to 3.0 eV higher has a mean Kane energy of 1 eV.", "Some polarisation reaches 1 per μm at 1.60 eV, and at 1.68 eV all of them do, a spread of 0.08 eV. By axis, it is first reached at 1.68 eV across c and 1.60 eV along c.", "Up to 9 eV, the mean ε₂, smoothed by 0.1 eV, has 5 peaks, of which the lowest in energy and the most prominent are 1.2 at 2.0 eV, 5.7 at 6.0 eV, 3.7 at 7.4 eV and 8.4 at 8.8 eV.", "Light of 589 nm lies above the direct gap, so the index there is the real part of a complex one, which we haven't tested and which can change fast with the wavelength. The mean index doesn't rise from 656 nm to 486, where it is 2.08 and 1.96, so it has no Abbe number.", "Sunlight (AM1.5G) offers 25.5 mA/cm² above the band gap of 1.60 eV, of which a film 500 nm thick on a mirror, with no reflection at its front, absorbs 17.4. With only the radiative loss of a perfect absorber with that gap, a film's efficiency would be 20.7%. That is as uncertain as the absorption near the edge.", "The shift exceeds the gap that it corrects, so the strength of the absorption near the edge is uncertain. Where that absorption is strong, the index is uncertain too, even at long wavelengths. In a magnet one shift for all transitions is crude, and those within an ion's own shell, which colour many such crystals, are missing.", "HSE06 can hold up moments and open a false gap in a compound of a 4d or 5d metal that is really a metal, as many ruthenates and molybdates are.", "The remaining notes are on the crystal's structure and ground state.", "The magnetic order is undecided, since the lowest states are too close to rank with confidence.", "The gap depends on the order: in r²SCAN and on the same k-points, another state, with opposed spins and no net moment, has a gap that is 0.19 eV wider.", "Without a U, the gap in r²SCAN of a compound with moments on an open d shell can be several times too narrow."]}, "run_times": {"this_property": ["HSE06 single point with band energies (14 atoms, 45 k-points, bands at 4 k-points, spin-polarised): 35 s on 16 vCPUs (Intel Xeon).", "r²SCAN single point with independent-particle optics (14 atoms, 256 k-points, 95 bands, k·p interpolation between the k-points, spin-polarised): 86 s on 4 vCPUs (Intel Xeon).", "r²SCAN single point with independent-particle optics (14 atoms, 256 k-points, 1 k-point for the optics, 27 empty bands, spin-polarised): 57 s on 4 vCPUs (Intel Xeon).", "Together these used 19 vCPU-minutes."]}}